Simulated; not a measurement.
{"formula": "CsBa2YI8", "space_group": "P2/m", "property": "relaxed structure and formation energy", "method": {"name": "r²SCAN+rVV10", "program": "our DFT code"}, "notes": ["The values with spin–orbit coupling rest on a further run, with no atom moved. All the others leave it out. In our tests on six compounds, our DFT code and VASP differed by 0.01 eV per atom on average in the coupling's effect on the formation energy.", "The hull is built from a list of measured and predicted phases of these elements, in the same method. Most of those were relaxed by a learned potential and then loosely by DFT, which in a few left the potential's cell as it was.", "In our tests the cohesive energies of 22 transition metals missed by 0.4 eV per atom on average, and a compound carries its elements' errors in proportion.", "A label such as I1 counts that element's sites, in the structure's order.", "The formation energy is relative to bcc Cs, bcc Ba, hcp Y (ferromagnetic in r²SCAN+rVV10, unlike the real metal; the moments lower that metal by about 40 meV per Y atom) and solid I₂.", "Our list of phases has no other structure of this formula, so none was compared.", "The gap of a halide in r²SCAN+rVV10 is typically 25 to 35% too narrow, by our tests.", "With spin–orbit coupling a gap in r²SCAN+rVV10 is usually too narrow, so it needn't be nearer the real one than the gap without."], "values": {"formation_energy_eV_per_atom": -1.792, "energy_above_hull_meV_per_atom": 109, "cohesive_energy_eV_per_atom": 3.56, "band_gap_eV": 3.26, "gap_is_direct": true, "least_direct_gap_eV": 3.26, "density_g_per_cm3": 4.11, "volume_Å3_per_atom": 50.93, "magnetic_order": "none", "formation_energy_with_spin_orbit_eV_per_atom": -1.775, "band_gap_with_spin_orbit_eV": 3.14, "least_direct_gap_with_spin_orbit_eV": 3.16, "dimensions_of_bonding": 3, "is_polar": false, "nearest_neighbours_Å": {"Y–I": 3.01, "Ba–I": 3.37, "Cs–I": 3.63}, "neighbours": {"Cs": "6 I (2 at 3.63 and 4 at 3.78 Å) [CsI₆ octahedron, angles 69 to 111°]", "Ba": "6 I (2 at 3.37, 2 at 3.45 and 2 at 3.54 Å) [BaI₆ octahedron, angles 75 to 106°]", "Y": "6 I (4 at 3.01 and 2 at 3.09 Å) [YI₆ octahedron]", "I1": "2 Ba at 3.37 Å and 1 Cs at 3.63 Å", "I2": "1 Y at 3.09 Å and 2 Ba at 3.54 Å", "I3": "1 Y at 3.01 Å, 1 Ba at 3.45 Å and 1 Cs at 3.78 Å"}, "lowest_mixture_of_other_formulas": [{"formula": "BaI2", "space_group": "Pnma", "share_of_atoms": 0.5, "formation_energy_eV_per_atom": -2.096, "structure_is_from": "the Materials Project"}, {"formula": "Cs3YI6", "space_group": "P4_2/m", "share_of_atoms": 0.278, "formation_energy_eV_per_atom": -1.773, "structure_is_by_analogy": true}, {"formula": "YI3", "space_group": "R-3", "share_of_atoms": 0.222, "formation_energy_eV_per_atom": -1.624, "structure_is_from": "the Materials Project"}], "energy_above_that_mixture_meV_per_atom": 109}, "structure": {"cell": {"a": 7.646, "b": 10.504, "c": 7.609, "beta": 90.77}, "sites": [["Cs", "1a", 0, 0, 0], ["Ba", "2l", 0.5, 0.2542, 0.5], ["Y", "1b", 0, 0.5, 0], ["I", "2m", 0.2457, 0, 0.4109], ["I", "2n", 0.2236, 0.5, 0.341], ["I", "4o", 0.2416, 0.2971, 0.8641]], "relaxed_in": "r²SCAN+rVV10", "before_relaxation": {"source": "a calculated one from the Alexandria database", "space_group": "P2/m", "cell": {"a": 7.694, "b": 10.687, "c": 7.94, "beta": 90.06}, "sites": [["Cs", "1a", 0, 0, 0], ["Ba", "2l", 0.5, 0.255, 0.5], ["Y", "1b", 0, 0.5, 0], ["I", "2m", 0.255, 0, 0.3965], ["I", "2n", 0.235, 0.5, 0.3217], ["I", "4o", 0.2324, 0.2991, 0.8521]]}}, "notes_on_the_results": {"notes": ["DFT reaches this structure both by itself and after a learned potential has taken the relaxation's first steps. No distortion of lower symmetry was looked for, except any that an order of spins or orbitals brings, so the crystal may be unstable against one.", "Through its 6 I, Ba shares edges with 2 Ba, and corners with 4 Y. Through its 6 I, Y shares corners with 8 Ba. That count leaves out Cs.", "No moments survive from a start with parallel spins.", "The band gap is direct, at the zone-boundary point k = (0, 0.5, 0). Here k is in the reciprocal axes of the conventional cell."], "on_the_method": {"known_error": "On compounds with a large volume per atom in our tests, it missed measured formation enthalpies by 0.06 eV per atom and volumes by 1.7% on average. Its competing phases and elements may have used any of our builds. Put on one zero, their energies agreed within 0.13 meV per atom in nine of ten, but about one magnetic run in fifty ended in another state."}}, "run_times": {"relaxation_and_ground_state": ["The learned potential PET-MAD, first guess at the structure, which DFT may not use (12 atoms): 12 s on 4 vCPUs (AMD EPYC).", "Our DFT code, r²SCAN+rVV10 single point (12 atoms, 3×3×3 k-mesh, spin-polarised): 17 s on 16 vCPUs (Intel Xeon).", "Our DFT code, r²SCAN+rVV10 single point, 2 runs (12 atoms): 14 s (12 k-points) and 35 s (16 k-points, spin-polarised) on 4 vCPUs (Intel Xeon).", "Our DFT code, r²SCAN+rVV10 relaxation, 3 runs (12 atoms): from 7 s (12 k-points, 5 steps) to 15 s (3×3×3 k-mesh, 7 steps) on 16 vCPUs, summing to 36 s.", "Our DFT code, r²SCAN+rVV10 single point with band energies, 2 runs (12 atoms, 3×3×3 k-mesh): 14 s (bands at 26 k-points) and 25 s (bands at 57 k-points) on 16 vCPUs (Intel Xeon).", "Our DFT code, r²SCAN+rVV10 single point with band energies (12 atoms, 3×3×3 k-mesh, bands at 9 k-points): 43 s on 4 vCPUs (Intel Xeon).", "Our DFT code, r²SCAN+rVV10+SOC single point with band energies, 2 runs (12 atoms, 12 k-points): 36 s (bands at 10 k-points) and 39 s (with a search for the band edges over many further k-points) on 16 vCPUs (Intel Xeon).", "Together these used 51 vCPU-minutes."]}}